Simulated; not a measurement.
{"formula": "La3Mn2Sb3O14", "space_group": "R-3m", "property": "Raman spectrum", "method": {"name": "harmonic modes at Γ, from force constants by displacements in r²SCAN+U, and Raman tensors by perturbation theory in PBEsol, with Placzek's formula for a powder's areas at 532 nm and 300 K, off resonance", "program": "The DFT code, with our own scripts for the modes, their symmetries and their areas", "known_error": "In our tests on 11 magnets with a gap, ten of them with a U, half of 62 measured Raman lines were met within 1.2%, and nine in ten within 3.8%; none of those crystals had an imaginary mode at Γ."}, "notes": ["Strongest means of largest area. Widths aren't calculated, and a narrow line may stand taller.", "At third order the DFT code takes a magnet only in a GGA without a U, whose gap is usually far too narrow, and the response may then be several times too large.", "Only a few kinds of bond are examined in naming a mode's motion, so it may also stretch others.", "Scattering by magnons is left out.", "The values leave out spin–orbit coupling.", "The remaining notes are on the crystal's structure and ground state.", "In our tests on oxides of divalent Mn or Ni, the gap in r²SCAN with a U was mostly too narrow, by up to 1.8 eV.", "r²SCAN+U can choose the wrong magnetic order, or give one to a crystal that really has none."], "caution": "Some of these results are doubtful; see the notes after them.", "structure": {"cell": {"a": 7.566, "c": 17.813}, "sites": [["La", "9d", 0.5, 0, 0.5], ["Mn", "3a", 0, 0, 0], ["Mn", "3b", 0, 0, 0.5], ["Sb", "9e", 0.5, 0, 0], ["O", "6c", 0, 0, 0.1131], ["O", "18h", 0.1312, 0.8688, 0.6852], ["O", "18h", 0.1472, 0.8528, 0.4415]], "relaxed_in": "r²SCAN+U (U = 1.7 eV on Mn)", "starting_structure": "a calculated one from the Materials Project"}, "values": {"lines_allowed_by_symmetry": 12, "strongest_line_cm-1": null, "strongest_line_percent_of_area": null, "strongest_line_efficiency_1e-9_per_cm_per_sr": null, "total_efficiency_1e-9_per_cm_per_sr": null, "lines": [{"frequency_cm-1": 195, "symmetry": "Eg", "area_percent_of_strongest": null, "kinetic_energy_and_motion": "O 100%"}, {"frequency_cm-1": 253, "symmetry": "A1g", "area_percent_of_strongest": null, "kinetic_energy_and_motion": "O 100%"}, {"frequency_cm-1": 293, "symmetry": "Eg", "area_percent_of_strongest": null, "kinetic_energy_and_motion": "O 100%"}, {"frequency_cm-1": 334, "symmetry": "Eg", "area_percent_of_strongest": null, "kinetic_energy_and_motion": "O 100%"}, {"frequency_cm-1": 374, "symmetry": "A1g", "area_percent_of_strongest": null, "kinetic_energy_and_motion": "O 100%"}, {"frequency_cm-1": 377, "symmetry": "Eg", "area_percent_of_strongest": null, "kinetic_energy_and_motion": "O 100%"}, {"frequency_cm-1": 483, "symmetry": "A1g", "area_percent_of_strongest": null, "kinetic_energy_and_motion": "O 100%"}, {"frequency_cm-1": 483, "symmetry": "Eg", "area_percent_of_strongest": null, "kinetic_energy_and_motion": "O 100%"}, {"frequency_cm-1": 504, "symmetry": "A1g", "area_percent_of_strongest": null, "kinetic_energy_and_motion": "O 100%; stretches Mn–O"}, {"frequency_cm-1": 559, "symmetry": "Eg", "area_percent_of_strongest": null, "kinetic_energy_and_motion": "O 100%; stretches Sb–O"}, {"frequency_cm-1": 689, "symmetry": "A1g", "area_percent_of_strongest": null, "kinetic_energy_and_motion": "O 100%; stretches Sb–O"}, {"frequency_cm-1": 741, "symmetry": "Eg", "area_percent_of_strongest": null, "kinetic_energy_and_motion": "O 100%; stretches Sb–O"}], "optical_modes_by_where_symmetry_allows_them": {"Raman": "5A1g + 7Eg", "infrared": "10A2u + 14Eu", "neither Raman nor infrared": "4A1u + 2A2g"}, "mean_electronic_permittivity_in_PBEsol": null}, "ground_state": {"method": "r²SCAN+U", "program": "dft", "energy_above_hull_meV_per_atom": 0, "magnetic_order": "ferrimagnetic", "kind_of_order_is_decided_in_this_method": false}, "notes_on_the_results": {"notes": ["The program's own bound on the numerical error of the Raman tensors, in PBEsol, stayed over a quarter of their largest entry on the meshes that were tried. That happens where the bands are light and the gap is narrow, and here the gap on the k-mesh is about 0.3 eV. So the lines' areas, the permittivity and any longitudinal frequency are unsettled, and nothing that rests on them counts as a value.", "By the unsettled areas, the line of largest area, at 689 cm⁻¹ and of symmetry A1g, has an efficiency of 13783 × 10⁻⁹ per cm and steradian, and 56% of the area of all the lines. Together, they have 24497 × 10⁻⁹ per cm and steradian.", "In the vibration at 689 cm⁻¹, with the largest move of an atom taken as 0.1 Å, the first-order changes of length include 0.00 to +0.10 Å for Sb–O (1.94 to 2.02 Å long, and changing most at 1.94), −0.07 to +0.02 Å for Mn–O (2.01 to 2.19 Å long, and changing most at 2.19) and −0.03 to 0.00 Å for La–O (2.38 to 2.68 Å long, and changing most at 2.55).", "For the three strongest lines by the unsettled areas, the sites with at least 15% of the kinetic energy are: O3 (99%) in the A1g line at 689 cm⁻¹; O2 (70%) and O3 (30%) in the A1g line at 253 cm⁻¹; O3 (99%) in the Eg line at 334 cm⁻¹. An element's sites are numbered in the structure's order.", "The Raman tensors hadn't settled with the k-points and the real-space grids. The DFT code bounds their error by 46% of the largest entry, and a strength goes as their square.", "With a least direct gap of only 0.34 eV in PBEsol, the Raman strengths are rough, and in our test a gap of 1.2 eV gave ZnO the wrong strongest line. They grow fast as a gap narrows, so any error in the gap shows in them, and a laser of 2.33 eV that is near the real gap, or above it, gives other strengths, by resonance.", "An imaginary frequency means that in r²SCAN+U the crystal would distort along that vibration. Moving the atoms along the vibration at 78i cm⁻¹ would lower the space group to Cm or C2, or further, depending on how its components are combined.", "An imaginary mode, Eu at 78i cm⁻¹, isn't Raman-active, and so isn't among the lines.", "Its harmonic spectrum, by frozen waves, has a mode of 78i cm⁻¹ at Γ, so the crystal may distort at 0 K, and all of this is for the undistorted structure.", "The remaining notes are on the crystal's structure and ground state.", "The magnetic order is undecided, since the lowest states are too close to rank with confidence."]}, "run_times": {"this_property": ["r²SCAN+U finite-difference Γ-point phonons with their ground state (22 atoms, 4×4×4 k-mesh, spin-polarised): 4.4 min on 16 vCPUs (AMD EPYC).", "PBEsol single point, 2 runs (22 atoms, spin-polarised): 13 s (3×3×3 k-mesh) and 35 s (5×5×5 k-mesh) on 4 vCPUs (Intel Xeon).", "PBEsol DFPT Raman tensors and χ⁽²⁾ with their ground state, 3 runs (22 atoms, spin-polarised): from 15 min (3×3×3 k-mesh, 4×4×4 k-mesh for the field's response in a reduced basis) to 40 min (6×6×6 k-mesh, 6×6×6 k-mesh for the field's response in a reduced basis) on 16 vCPUs, summing to 77 min.", "PBEsol single point with band energies (22 atoms, 5×5×5 k-mesh, bands at 61 k-points, spin-polarised): 22 s on 16 vCPUs (Intel Xeon).", "PBEsol single point with band energies (22 atoms, 5×5×5 k-mesh, bands at 4 k-points, spin-polarised): 42 s on 4 vCPUs (Intel Xeon).", "Together these used 22 vCPU-hours."]}}